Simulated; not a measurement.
{"formula": "ZnMnF6", "space_group": "P-31c", "property": "relaxed structure and formation energy", "method": {"name": "r²SCAN+U (U = 1.7 eV on Mn)", "program": "dft", "known_error": "On oxides and halides with a U in our tests, it missed measured formation enthalpies by 0.03 eV per atom and volumes by 1% on average. Its competing phases and elements may have used any of our builds. Put on one zero, their energies agreed within 0.13 meV per atom in nine of ten, but about one magnetic run in fifty ended in another state."}, "notes": ["A learned potential took the relaxation's first steps, and DFT finished it. No distortion of lower symmetry was looked for, except any that an order of spins or orbitals brings, so the crystal may be unstable against one.", "The hull is built from a list of measured and predicted phases of these elements, in the same method. Most of those were relaxed by a learned potential and then loosely by DFT, which in a few left the potential's cell as it was.", "The energies of the metals with a U, and of O₂, F₂ and Cl₂, each have a shift that is fitted to measured formation enthalpies.", "In our tests on fluorides of Cr and Co, the method favoured the metal's higher valence by about 0.2 eV per metal atom, which bears on the energy above the hull.", "The formation energy is relative to hcp Zn, Mn's fitted energy and F₂'s fitted energy.", "In our tests on five chlorides and bromides, the gap in r²SCAN with a U was up to 1.5 eV too narrow. We have tested no fluoride, whose gap may be several eV too narrow.", "r²SCAN+U can choose the wrong magnetic order, or give one to a crystal that really has none."], "caution": "Some of these results are doubtful; see the notes after them.", "structure": {"cell": {"a": 4.831, "c": 9.017}, "sites": [["Zn", "2c", "1/3", "2/3", 0.25], ["Mn", "2b", 0, 0, 0], ["F", "12i", 0.0167, 0.314, 0.1168]], "relaxed_in": "r²SCAN+U (U = 1.7 eV on Mn)", "before_relaxation": {"source": "a calculated one from the Alexandria database", "space_group": "P-31c", "cell": {"a": 4.948, "c": 9.188}, "sites": [["Zn", "2c", "1/3", "2/3", 0.25], ["Mn", "2b", 0, 0, 0], ["F", "12i", 0.0208, 0.3148, 0.1168]]}}, "values": {"formation_energy_eV_per_atom": -2.571, "energy_above_hull_meV_per_atom": 8, "band_gap_eV": 3.19, "gap_is_direct": false, "least_direct_gap_eV": 3.23, "density_g_per_cm3": 4.27, "volume_Å3_per_atom": 11.39, "magnetic_order": "ferromagnetic", "kind_of_order_is_decided_in_this_method": false, "net_moment_μB_per_formula_unit": 3.0, "dimensions_of_bonding": 3, "is_polar": false, "nearest_neighbours_Å": {"Mn–F": 1.81, "Zn–F": 2.02}, "neighbours": {"Zn": "6 F at 2.02 Å [ZnF₆ octahedron, angles 86 to 98°]", "Mn": "6 F at 1.81 Å [MnF₆ octahedron]", "F": "1 Mn at 1.81 Å and 1 Zn at 2.02 Å (Mn–F–Zn 138°)"}, "shortest_distances_of_other_pairs_Å": {"Zn–Mn": 3.59}, "lowest_mixture_of_other_formulas": [{"formula": "MnF4", "space_group": "I4_1/a", "share_of_atoms": 0.625, "formation_energy_eV_per_atom": -2.434, "structure_is_from": "the Materials Project"}, {"formula": "ZnF2", "space_group": "P4_2/mnm", "share_of_atoms": 0.375, "formation_energy_eV_per_atom": -2.605, "structure_is_from": "the Materials Project"}], "energy_above_that_mixture_meV_per_atom": -72}, "measured": ["Measured on ZnMnF6 (LiSbF6 type, R-3): saturation moment per atom 0.359 μB (4.2 K, magnetization vs 1/H)."], "notes_on_the_results": {"notes": ["Through its 6 F, Zn shares corners with 6 Mn. Through its 6 F, Mn shares corners with 6 Zn.", "The crystal lies 8 meV per atom above another structure of this formula, one from the Materials Project in space group R-3. That structure has a formation energy of −2.579 eV per atom and 11.5 Å³ per atom, and is listed with 8 atoms in its primitive cell. On its own mesh of k-points, that structure's gap is 3.2 eV in r²SCAN+U (a full calculation may find another magnetic order, and a gap that differs by about 1 eV).", "The magnetic order is undecided, since the lowest states are too close to rank with confidence.", "The gap depends on the order: in r²SCAN+U and on the same k-points, another state, with opposed spins and no net moment, has a gap that is 0.14 eV wider.", "Occupations of the d shells' natural orbitals, out of 1 for each spin, with U = 1.7 eV on Mn: Mn, majority 0.99 × 3, 0.40 × 2 and minority 0.29 × 2, 0.13 × 3.", "The band gap is indirect, from a point near k = (0.67, −0.33, 0.2) to M. Both edges of the gap belong to the majority spin. The least direct gap within one spin lies at M. Here k is in the reciprocal axes of the conventional cell."]}, "run_times": {"relaxation_and_ground_state": ["The learned potential PET-OMat, first guess at the structure, which DFT may not use (16 atoms): 12 s on 4 vCPUs (Intel Xeon).", "r²SCAN+U single point, 6 runs (16 atoms, spin-polarised): from 9 s (75 k-points) to 12 s (96 k-points, light settings) on 4 vCPUs (AMD EPYC), summing to 62 s.", "r²SCAN+U single point, 8 runs (spin-polarised): from 10 s (32 atoms, 54 k-points, light settings) to 19 s (32 atoms, 128 k-points) on 16 vCPUs (AMD EPYC), summing to 1.8 min.", "r²SCAN+U relaxation (16 atoms, 75 k-points, spin-polarised, 7 steps): 11 s on 16 vCPUs (AMD EPYC).", "r²SCAN+U single point (16 atoms, 75 k-points, light settings): 9 s on 4 vCPUs (AMD EPYC).", "r²SCAN+U single point with band energies, 2 runs (16 atoms, 256 k-points, spin-polarised): 11 s (bands at 36 k-points) and 13 s (bands at 70 k-points) on 16 vCPUs (AMD EPYC).", "Together these used 43 vCPU-minutes."]}}